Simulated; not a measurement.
{"formula": "NiPtAu2", "space_group": "R3m", "property": "orbital make-up of the electronic states", "method": {"name": "r²SCAN, with Löwdin's projections of the states", "program": "our DFT code", "known_error": "In our tests on 61 crystals, our DFT code and VASP agreed within 0.05 eV on a centre and 1 point on a share nine times in ten, but another choice of orbitals often changes a share by 10 to 60% of itself, and typically moves a centre by 0.1 eV, or by 0.3 for an early metal's d and 0.7 for a metal's p."}, "notes": ["Our DFT code projects the states on free atoms' orbitals, made orthogonal by Löwdin's method, and our own script averages over energy, so counts and shares are approximate.", "A shell's centre is the mean energy of the middle 80% of its filled states, over all its element's atoms, and its marks are the means around their 10% and 90% points. Its count includes its share of the bonds, so a formally empty shell has one too.", "Energies are from the Fermi level, and states are counted down to −12 eV. A shell may have gaps between its marks, so its centre is a mean and needn't be a level. Weight in a distant band can pull a mark far out, and the centre too.", "Densities of states are of both spins, and are converged to about 5%, except beside narrow peaks and in dips. Those at the Fermi level are averaged over about 0.1 eV, so beside a steep edge they take in its tail.", "The rest of the states lies in shells that aren't named, such as most elements' outer s, or in no orbital, as between the atoms. Most metals' empty p shells aren't projected on, so their neighbours' counts and shares take in part of that weight.", "These states are calculated without spin–orbit coupling, which would split Au 5d and Pt 5d.", "The remaining notes are on the crystal's structure and ground state.", "r²SCAN can give a metal moments that are too large, or that the real one lacks, and can choose the wrong order."], "values": {"filled_shells": {"Ni 3d": {"electrons_per_atom": 8.7, "centre_eV": -2.26, "lower_mark_eV": -4.5, "upper_mark_eV": -0.9}, "Pt 5d": {"electrons_per_atom": 9.0, "centre_eV": -3.33, "lower_mark_eV": -5.8, "upper_mark_eV": -1.0}, "Au 5d": {"electrons_per_atom": 9.7, "centre_eV": -4.54, "lower_mark_eV": -6.6, "upper_mark_eV": -2.3}}, "states_at_the_fermi_level_per_eV_per_atom": 0.42, "mean_states_per_eV_per_atom_in_ranges_from_the_fermi_level": {"−1.5 to 0 eV": 0.92, "−0.3 to 0 eV": 0.4, "0 to 0.3 eV": 0.57, "0 to 1.5 eV": 0.46}, "shares_at_the_fermi_level_percent": {"Pt 5d": 32, "Ni 3d": 30, "Au 5d": 10, "the rest": 29}, "states_at_the_fermi_level_per_eV_per_atom_of_its_element": {"Ni 3d": 0.51, "Pt 5d": 0.53, "Au 5d": 0.08}}, "structure": {"cell": {"a": 2.815, "c": 27.182}, "sites": [["Ni", "3a", 0, 0, 0], ["Pt", "3a", 0, 0, 0.2609], ["Au", "3a", 0, 0, 0.504], ["Au", "3a", 0, 0, 0.7444]], "relaxed_in": "r²SCAN", "starting_structure": "a calculated one from the Alexandria database"}, "ground_state": {"method": "r²SCAN", "program": "our DFT code", "energy_above_hull_meV_per_atom": 77, "magnetic_order": "antiferromagnetic"}, "notes_on_the_results": {"notes": ["Within 1.5 eV of the Fermi level the density of states, per eV and atom and averaged over about 0.1 eV, is highest (1.73) at −1.30 eV. Within 1.5 eV of the Fermi level it is lowest (0.29) at the upper end of that range."]}, "run_times": {"this_property": ["Our DFT code, r²SCAN single point with density of states (8 atoms, 14×14×14 k-mesh, 27×27×27 k-mesh for the density of states, spin-polarised): 13 min on 16 vCPUs (Intel Xeon)."]}}